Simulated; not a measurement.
{"material": "P6₃/mmc Hf₃Al₃C₅(0001) on Fm-3m PtIn₂(111)", "family": "joints between two conductors", "design": {"substrate": "PtIn2", "film": "Hf3Al3C5", "fit": 1}, "method": "One abrupt interface between two stoichiometric slabs in vacuum, at 0 K, with the film strained to the substrate. Indices are on the axes of each space group's standard setting. Each crystal was relaxed beforehand in r²SCAN+rVV10 in VASP. The learned potential PET-MAD ranked its faces and endings, and with D3 chose the arrangement, and but for magnetic metals and some other magnets set the film's thinning and inner displacements and each slab's far face, which DFT holds as they are. r²SCAN+rVV10 in our DFT code (PAW, 480 eV, dipole correction) relaxed up to 6 Å on each side of the interface, and the same atoms of each slab alone, for up to three pairs of endings. The values are those of the pair with the highest work of separation less the cost of its two cuts, which is the potential's less what the bare slabs gain in DFT.", "check_against_measurements": {"summary": "The works were compared with published values for 30 pairs. The 6 pairs of solid elements, whose values rest on estimated surface energies, were 0.27 J/m² off (root mean square), but the 24 of a metal on a carbide, nitride or boride, mostly measured as liquid drops and then raised by 28% (the median by which the solid metals' calculated surface energies exceed their liquids' measured surface tensions), were 1.3 J/m² too high on average, and their differences hardly beat predicting none (1.15 against 1.26 J/m²). The work functions of 41 faces, nearly all of elements, were 0.31 eV off, and 0.11 eV too low on average. Works between other compounds, and the distance, are unchecked. About a fifth of the library was added after this comparison: most of its magnets, ordered alloys and semimetals, every crystal of over 24 atoms, and those with Pr, Nd or a noble gas.", "properties": {"work of separation": {"bar": "missed, with an error in a change of 1.18 J/m², against a bar of 0.45 and 1.44 for predicting no change", "least_change_taken_as_resolved": "1.45 J/m²"}, "contact potential": {"bar": "missed, with an error in a change of 0.41 eV, against a bar of 0.30 and 0.82 for predicting no change", "least_change_taken_as_resolved": "0.45 eV"}}}, "warnings": ["Nothing tests whether the two crystals would react, or whether this interface could be grown. Other faces, endings or oxygen contents can give very different values."], "caution": "Some of these results are doubtful; see the notes after them.", "substrate": {"formula": "PtIn2", "space_group": "Fm-3m", "lattice_lengths_A": [6.387, 6.387, 6.387], "face": "(111)", "cells_in_the_ending": 1, "outer_planes_before_relaxing": "In, Pt at 0.9 Å, In at 1.8 Å", "bare_work_function_eV": 4.27}, "film": {"formula": "Hf3Al3C5", "space_group": "P6_3/mmc", "lattice_lengths_A": [3.312, 3.312, 27.327], "face": "(0001)", "cells_in_the_ending": 1, "outer_planes_before_relaxing": "Al, C at 0.7 Å, Hf at 2.2 Å", "note": "The lattice lengths are the unstrained crystal's, and the bare levels the strained film's.", "bare_work_function_eV": 2.78}, "fit": "7 cells of Hf₃Al₃C₅(0001) on 4 of PtIn₂(111), with [1-540] along [10-1], in 70.7 Å² and 125 atoms; the film is strained by +3.1% and +3.1% in the plane and −1.6% along its normal", "values": {"work_of_separation_J_per_m2": 2.02, "shortest_distance_across_A": 2.62, "contact_potential_eV": -1.49}, "standard_errors": {}, "definitions": {"work_of_separation_J_per_m2": "The energy to part the interface into two relaxed slabs, with the film still strained.", "shortest_distance_across_A": "The shortest distance between an atom of the substrate and one of the film.", "contact_potential_eV": "The film's work function less the substrate's, on the bare faces that join."}, "search": ["the learned potential PET-MAD, with D3's dispersion, relaxed 32 placings of 2 pairs of endings, and has a work of separation of 2.03 J/m² for this one", "PtIn₂ ends, before relaxing and in one cell of its face, in In, Pt at 0.9 Å, In at 1.8 Å", "Hf₃Al₃C₅ ends, before relaxing and in one cell of its face, in Al, C at 0.7 Å, Hf at 2.2 Å"], "other_endings": ["in the same DFT with Hf₃Al₃C₅ ending in AlC, Al at 2.0 Å, C at 2.7 Å, which ranks 0.89 J/m² behind: contact potential +0.36 eV and work of separation 1.15 J/m² (its joined cell's furthest atom, of Pt, moved 0.64 Å)"], "bonding": "shortest distance across 2.62 Å (Al–In, the film's atom first); contacts within 1.17 times their covalent radii and 0.7 Å of both atoms' shortest: Al–In 9.9 per nm² at 2.62–2.80 Å, Al–Pt 8.5 per nm² at 2.74–2.76 Å", "structure": {"cell_A": [[9.032, 0.0, 0.0], [-4.516, 7.822, 0.0], [0.0, 0.0, 40.32]], "symbols": "In Pt In In Pt In In Pt In In Pt In In Pt In In Pt In In Pt In In Pt In In Pt In In Pt In In Pt In In Pt In In Pt In In Pt In In Pt In In Pt In Al C Al C Hf C Hf C Hf C Al Al C Al C Hf C Hf C Hf C Al Al C Al C Hf C Hf C Hf C Al Al C Al C Hf C Hf C Hf C Al Al C Al C Hf C Hf C Hf C Al Al C Al C Hf C Hf C Hf C Al Al C Al C Hf C Hf C Hf C Al", "substrate_atoms": 48, "positions_from_the_learned_potential_A": [[0.01, 2.61, 6.91], [-4.51, 7.82, 7.75], [2.26, 1.3, 8.67], [0.0, 0.0, 10.51], [2.26, 1.3, 11.43], [-0.0, 2.61, 12.35], [2.26, 1.3, 14.19], [0.02, 2.61, 15.11], [9.01, 0.0, 16.04], [0.09, 2.65, 17.87], [4.5, 7.69, 18.85], [2.15, 1.22, 19.47], [-2.25, 6.52, 6.91], [-2.25, 3.91, 7.75], [0.01, 5.22, 8.67], [-2.26, 3.91, 10.51], [-0.0, 5.21, 11.43], [-2.26, 6.52, 12.35], [-0.0, 5.21, 14.19], [-2.26, 6.52, 15.07], [6.78, 3.89, 16.03], [-2.26, 6.51, 17.76], [-2.15, 3.95, 18.85], [-0.01, 5.34, 19.49], [4.52, 2.61, 6.91], [0.01, 7.82, 7.75], [6.78, 1.3, 8.67], [4.52, 0.0, 10.51], [6.77, 1.3, 11.43], [4.52, 2.61, 12.35], [6.77, 1.3, 14.19], [4.5, 2.62, 15.11], [4.53, 0.02, 16.03], [4.43, 2.66, 17.87], [4.42, 0.06, 18.84], [6.77, 1.3, 19.15], [2.26, 6.52, 6.91], [2.26, 3.91, 7.75], [4.52, 5.22, 8.67], [2.26, 3.91, 10.51], [4.52, 5.21, 11.43], [2.26, 6.52, 12.35], [4.52, 5.21, 14.19], [2.25, 6.49, 15.11], [2.26, 3.91, 16.04], [2.24, 6.41, 17.87], [2.25, 3.9, 19.69], [4.63, 5.15, 19.47], [4.83, 1.66, 33.41], [2.9, 2.03, 33.23], [2.9, 2.04, 31.27], [4.83, 1.66, 30.38], [3.54, 0.17, 29.01], [2.9, 2.03, 27.74], [4.83, 1.66, 26.43], [3.54, 0.15, 25.06], [2.9, 2.01, 23.85], [4.84, 1.69, 22.41], [3.77, 0.13, 21.5], [2.25, 3.9, 33.41], [0.32, 4.27, 33.23], [0.32, 4.27, 31.27], [2.25, 3.9, 30.38], [0.96, 2.41, 29.01], [0.32, 4.27, 27.74], [2.26, 3.9, 26.43], [0.95, 2.4, 25.09], [0.29, 4.29, 23.86], [2.26, 3.9, 22.63], [0.99, 2.54, 21.66], [1.61, 0.54, 33.41], [-0.33, 0.91, 33.23], [-0.33, 0.92, 31.27], [1.61, 0.55, 30.38], [4.83, 6.88, 29.01], [-0.33, 0.92, 27.74], [1.62, 0.53, 26.42], [4.86, 6.89, 25.06], [-0.32, 0.93, 23.87], [1.67, 0.6, 22.32], [4.77, 7.1, 21.5], [-0.33, 6.13, 33.41], [-2.26, 6.5, 33.23], [-2.26, 6.51, 31.27], [-0.33, 6.13, 30.38], [-1.62, 4.64, 29.01], [-2.26, 6.5, 27.74], [-0.34, 6.13, 26.42], [-1.64, 4.66, 25.06], [-2.26, 6.5, 23.75], [-0.31, 6.06, 22.31], [-1.77, 4.48, 21.5], [-0.97, 2.78, 33.41], [6.12, 3.15, 33.23], [6.13, 3.15, 31.27], [-0.97, 2.78, 30.38], [6.77, 1.29, 29.01], [6.13, 3.15, 27.74], [-0.97, 2.78, 26.43], [6.77, 1.29, 25.07], [6.11, 3.15, 23.87], [-0.95, 2.77, 22.41], [6.77, 1.29, 21.74], [2.9, 7.25, 33.41], [0.96, 7.62, 33.23], [0.96, 7.62, 31.27], [2.9, 7.25, 30.38], [1.61, 5.76, 29.01], [0.96, 7.62, 27.74], [2.9, 7.25, 26.43], [1.6, 5.77, 25.09], [0.98, 7.61, 23.87], [2.88, 7.24, 22.41], [1.71, 5.67, 21.66], [5.48, 5.01, 33.41], [3.54, 5.38, 33.23], [3.55, 5.39, 31.27], [5.48, 5.02, 30.38], [4.19, 3.52, 29.01], [3.55, 5.39, 27.74], [5.49, 5.02, 26.42], [4.21, 3.52, 25.09], [3.58, 5.4, 23.85], [5.41, 5.04, 22.32], [4.06, 3.48, 21.66]], "relaxed_positions_A": [[0.01, 2.61, 6.91], [-4.51, 7.82, 7.75], [2.26, 1.3, 8.67], [0.0, 0.0, 10.51], [2.26, 1.3, 11.43], [0.0, 2.61, 12.35], [2.26, 1.3, 14.19], [0.02, 2.62, 15.11], [8.98, 0.02, 16.05], [0.1, 2.63, 17.88], [4.48, 7.7, 18.85], [2.13, 1.22, 19.53], [-2.25, 6.52, 6.91], [-2.25, 3.91, 7.75], [0.01, 5.22, 8.67], [-2.26, 3.91, 10.51], [0.0, 5.21, 11.43], [-2.26, 6.52, 12.35], [0.0, 5.21, 14.19], [-2.27, 6.52, 15.08], [6.77, 3.9, 16.05], [-2.27, 6.5, 17.78], [-2.16, 3.96, 18.84], [-0.03, 5.34, 19.49], [4.52, 2.61, 6.91], [0.01, 7.82, 7.75], [6.78, 1.3, 8.67], [4.52, 0.0, 10.51], [6.77, 1.3, 11.43], [4.52, 2.61, 12.35], [6.77, 1.3, 14.19], [4.48, 2.63, 15.12], [4.51, 0.02, 16.05], [4.4, 2.69, 17.89], [4.39, 0.06, 18.84], [6.73, 1.32, 19.12], [2.26, 6.52, 6.91], [2.26, 3.91, 7.75], [4.52, 5.22, 8.67], [2.26, 3.91, 10.51], [4.52, 5.21, 11.43], [2.26, 6.52, 12.35], [4.52, 5.21, 14.19], [2.24, 6.5, 15.1], [2.23, 3.93, 16.09], [2.23, 6.41, 17.87], [2.24, 3.9, 19.6], [4.61, 5.16, 19.5], [4.83, 1.68, 33.43], [2.9, 2.05, 33.25], [2.9, 2.05, 31.29], [4.83, 1.68, 30.4], [3.54, 0.19, 29.03], [2.9, 2.05, 27.76], [4.83, 1.68, 26.45], [3.54, 0.16, 25.09], [2.89, 2.03, 23.88], [4.84, 1.7, 22.41], [3.76, 0.15, 21.51], [2.25, 3.91, 33.43], [0.31, 4.28, 33.25], [0.32, 4.29, 31.29], [2.25, 3.91, 30.4], [0.96, 2.42, 29.03], [0.32, 4.29, 27.76], [2.25, 3.91, 26.46], [0.96, 2.41, 25.12], [0.3, 4.3, 23.88], [2.25, 3.91, 22.64], [0.99, 2.57, 21.66], [1.61, 0.56, 33.43], [-0.33, 0.93, 33.25], [-0.33, 0.94, 31.29], [1.61, 0.56, 30.4], [4.83, 6.89, 29.03], [-0.33, 0.93, 27.76], [1.61, 0.55, 26.43], [4.85, 6.9, 25.09], [-0.33, 0.94, 23.89], [1.65, 0.61, 22.33], [4.76, 7.09, 21.5], [-0.33, 6.15, 33.43], [-2.27, 6.52, 33.25], [-2.26, 6.52, 31.29], [-0.33, 6.15, 30.4], [-1.62, 4.66, 29.03], [-2.26, 6.52, 27.76], [-0.34, 6.15, 26.43], [-1.64, 4.66, 25.08], [-2.26, 6.51, 23.76], [-0.3, 6.09, 22.34], [-1.77, 4.47, 21.5], [-0.98, 2.79, 33.43], [6.12, 3.17, 33.25], [6.12, 3.17, 31.29], [-0.97, 2.8, 30.4], [6.77, 1.3, 29.03], [6.12, 3.17, 27.76], [-0.97, 2.8, 26.45], [6.77, 1.3, 25.09], [6.11, 3.16, 23.89], [-0.95, 2.78, 22.41], [6.77, 1.3, 21.74], [2.9, 7.26, 33.43], [0.96, 7.64, 33.25], [0.96, 7.64, 31.29], [2.9, 7.27, 30.4], [1.61, 5.77, 29.03], [0.96, 7.64, 27.76], [2.9, 7.26, 26.45], [1.6, 5.78, 25.12], [0.97, 7.62, 23.88], [2.88, 7.25, 22.41], [1.72, 5.67, 21.65], [5.48, 5.03, 33.43], [3.54, 5.4, 33.25], [3.54, 5.41, 31.29], [5.48, 5.03, 30.4], [4.19, 3.54, 29.03], [3.54, 5.4, 27.76], [5.49, 5.03, 26.44], [4.2, 3.54, 25.12], [3.56, 5.4, 23.88], [5.41, 5.03, 22.33], [4.04, 3.49, 21.66]], "largest_force_eV_per_A": 0.015}, "notes_on_the_results": {"warnings": ["Hf₃Al₃C₅ has few states at its Fermi level, which its faces, strain or doping can therefore move, and it's calculated without spin–orbit coupling."]}, "run_times": ["structure search with the learned potential PET-MAD and D3 (125 atoms): 186 s on 16 vCPUs (AMD EPYC).", "r²SCAN+rVV10 relaxation of a slab in our DFT code, 5 runs (48 to 125 atoms): 43 to 250 s each on 16 vCPUs (AMD EPYC, Intel Xeon).", "r²SCAN+rVV10 single point of a slab in our DFT code, 2 runs (125 atoms): 470 to 776 s each on 60 vCPUs (AMD EPYC).", "r²SCAN+rVV10 single point of a slab in our DFT code, 3 runs (48 to 77 atoms): 202 to 296 s each on 16 vCPUs (AMD EPYC)."]}